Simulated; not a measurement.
{"formula": "ZrTiO4", "space_group": "P2_1/c", "property": "lattice thermal conductivity", "of": {"temperature_K": 300}, "method": {"name": "harmonic phonons by finite displacements in r²SCAN", "program": "Our DFT code for the forces and phonopy 4.13 for the interpolation, with our own scripts for the force constants and sums", "known_error": "In our tests of r²SCAN, 11 of 136 crystals with a measured structure had an imaginary mode, and in 7 crystals whose lowest mode was at 20i to 73i cm⁻¹, VASP's lay within 9 cm⁻¹ of it."}, "notes": ["The remaining notes are on the crystal's structure and ground state.", "The gap in r²SCAN is typically 20 to 30% too narrow, by our tests."], "caution": "Some of these results are doubtful; see the notes after them.", "values": {"conductivity_W_per_m_K": null}, "structure": {"cell": {"a": 5.624, "b": 4.756, "c": 5.64, "beta": 112.87}, "sites": [["Zr", "2a", 0, 0, 0], ["Ti", "2d", 0.5, 0, 0.5], ["O", "4e", 0.164, 0.1785, 0.365], ["O", "4e", 0.3621, 0.7042, 0.6685]], "relaxed_in": "r²SCAN", "starting_structure": "a calculated one from the Alexandria database"}, "ground_state": {"method": "r²SCAN", "program": "our DFT code", "energy_above_hull_meV_per_atom": 60, "magnetic_order": "none"}, "notes_on_the_results": {"notes": ["No conductivity was calculated, since the Boltzmann equation needs every phonon to be real.", "There are imaginary modes at 4 of the 8 wavevectors that were calculated. The lowest calculated mode is 168i cm⁻¹ at Γ. It has 66% of its kinetic energy on Ti and 31% on O, and moves the atoms mostly along c. Ti moves furthest. So the crystal would distort at 0 K, unless zero-point motion prevents it. Heat can make such a structure stable, which harmonic phonons can't show.", "The remaining notes are on the crystal's structure and ground state.", "Another structure of this formula, one from Alexandria in space group P2/c, lies 55 meV per atom below the crystal."]}, "run_times": {"this_property": ["Our DFT code, r²SCAN single point, 25 runs (12 atoms, 128 k-points): 8 to 28 s each on 4 vCPUs, summing to 7.9 min.", "Our DFT code, r²SCAN single point, 66 runs (24 atoms, 64 k-points): 6 to 27 s each on 16 vCPUs, summing to 16 min.", "Our DFT code, r²SCAN DFPT permittivity and Born charges with their ground state (12 atoms, 96 k-points, further k-points of its own for the field's response): 13 s on 16 vCPUs (Intel Xeon).", "phonopy, phonon spectrum and thermal properties from given force constants (12 atoms): 4 s on 4 vCPUs (AMD EPYC).", "phonopy, phonon density of states from given force constants (12 atoms): 2 s on 4 vCPUs (AMD EPYC).", "Together these used 4.9 vCPU-hours."]}}